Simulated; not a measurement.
{"molecule": "HfCl3(NCO)", "what": "How trichloro(isocyanato)hafnium ionises, takes up an electron and breaks into ions, in the gas", "formula": "CCl3HfNO", "ligands": {"NCO": "isocyanato"}, "about": "Each species is calculated as one molecule in vacuum, in its lowest form found. Molecules are chosen to fill series, and some have never been made.", "series": ["The ions of MCl3(NCO), in the gas", "The ions of HfCl3X, in the gas", "The ions of HfCl₄₋ₙ(NCO)ₙ, in the gas", "Ions by the loss of Cl from MCl3(NCO), in the gas", "Ions by the loss of Cl from HfCl3X, in the gas", "Ions by the loss of NCO from MCl3(NCO), in the gas", "Ions by the loss of X from HfCl3X, in the gas"], "method": {"program": "PySCF 2.15.1, with density fitting. Our own code converges most of its orbitals, by direct minimisation, moves the atoms, and does some of its sums in a faster order.", "structures": "Relaxed in ωB97X-D3(BJ) and def2-TZVP (def2-SVP on C and H past 12 atoms), with core potentials beyond Kr, and with diffuse s and p functions for an anion. Differences of its forces gave the harmonic vibrations. Hirshfeld's charges and spins rest on spherical, spin-restricted Hartree–Fock atoms in their ground configurations, with fractional fillings.", "search": "A neutral's shapes, conformers and spins were searched with the learned potential OrbMol-v2, and then with DFT. Each ion was relaxed in its likely spins, first in def2-SVP, from the neutral's structure, from forms that the potential proposed and, with up to 8 atoms, from stretched and bent ones. It's the lowest form that any start reached, even if its bonds changed. Other isomers weren't searched for, and may lie lower.", "energies": "Differences of single points on those structures, with all electrons and scalar relativity (X2C), in x2c-TZVPPall with diffuse s, p and d functions (on H, x2c-TZVPall with a diffuse s). Each electronic state is the lowest found in ωB97X-D3(BJ), and the other methods start from it. Open shells are unrestricted, and so is a singlet where that was found to lower it. The main method is ωB97M-V, whose VV10 term is added after convergence, and B2GP-PLYP is a double hybrid. Each species has the spin that is lowest in ωB97M-V, unless all three other functionals put another lower. PBE0, and r²SCAN more so, tend to spread a hole or an extra electron too widely, which makes such ions too stable. An anion counts only if it holds its electron, in ωB97M-V and at its own structure, since the energy of one that doesn't depends on the basis.", "CCSD(T)": "On BHandHLYP's determinant of the same state, in x2c-QZVPPall with diffuse s to f functions (on H, x2c-TZVPPall with diffuse s and p). The empty orbitals are cut to the natural ones with fillings over about 10⁻⁴, and MP2 adds the rest. The valence is correlated, with the outer core of groups 1 to 12 and the filled d shell of groups 13 and 14. It isn't extrapolated to a complete basis.", "shared_terms": "Every method's value includes the same spin–orbit shift, from two-component X2C with Boettger's screening, in a split-valence basis, with 30% exact and 70% non-collinear Slater exchange, whose spin part is scaled where a transition metal's spin would otherwise change. In tests that scaling itself lowered a state by up to 0.14 eV (2% of an ionisation energy), and which states had it isn't recorded. The shift can also miss much of a degenerate level's lowering, which matters most in small radicals of heavy metals. Adiabatic values and thresholds are for 0 K, with the same unscaled zero-point energies. Vertical ones have none. An affinity is positive where the anion lies below the neutral.", "neutrals_whose_search_was_refined_in_PBE0-D3(BJ)_in_dft": ["HfCl3(NCO)", "HfCl3", "NCO"]}, "checks_against_measurements": ["On 24 measured vertical ionisation energies of transition metals' compounds (d⁰ and d¹⁰ halides and oxides, metallocenes and two carbonyls), ωB97M-V is off by a mean of 0.22 eV (2.3%), which passes the limit of 5% that was set beforehand, as do its trends. It had no case like this one, so this counts as unchecked.", "On 23 measured adiabatic ionisation energies of transition metals' compounds (small oxides, carbonyls, Cp compounds and three monofluorides), ωB97M-V is off by a mean of 0.22 eV (2.9%), which passes the limit of 5% that was set beforehand, as do its trends. It had no case like this one, so this counts as unchecked.", "On 36 measured adiabatic electron affinities of transition metals' compounds (mostly oxides and carbonyls, with only two halides), ωB97M-V is off by a mean of 0.20 eV (9.8%), which passes the limit of 12% that was set beforehand, as do its trends. It had no case like this one, so this counts as unchecked.", "On 14 measured vertical detachment energies (two thirds of them of metal halides' closed-shell anions), ωB97M-V is off by a mean of 0.13 eV (2.7%), but that is too few to judge. It gave no value for 1 more. Its mean signed error is -2.0%, and its largest is 0.22 eV. Its differences between related molecules are 17% off, and 5 of the 5 that are clearly not zero have the right sign. The other methods' mean errors are PBE0-D3(BJ) 11.1% on 14, r²SCAN-D4 15.0% on 14, B2GP-PLYP-D3(BJ) 5.4% on 14, CCSD(T) 1.2% on 14.", "On 16 measured thresholds of dissociative ionisation (of halomethanes, three hydrides and three carbonyls), ωB97M-V is off by a mean of 0.25 eV (2.1%), which passes the limit of 3% that was set beforehand, as do its trends. It had no case like this one, so this counts as unchecked.", "Vertical affinities and the other thresholds have no check of their own."], "check_of_the_search": "120 of these molecules, of up to 25 atoms, were drawn at random and calculated again from other starts, with twice the search. Of 63 main-group ones, 59 kept their ionisation energies and adiabatic affinity within 0.05 eV (about 0.5% of an ionisation energy), and in 1 a value changed by over 0.2 eV or only one search found the ion. Of 57 with a transition metal, 54 kept their ionisation energies and adiabatic affinity within 0.05 eV (about 0.5% of an ionisation energy), and in none a value changed by over 0.2 eV or only one search found the ion.", "check_in_a_second_code": "Psi4 1.11 repeated ωB97M-V's single points for 56 small molecules drawn at random, from its own first guess and with no search for the electronic state. Of 99 adiabatic ionisation energies and affinities, 88 agree within 0.02 eV (about 0.2% of an ionisation energy, or 1% of an affinity), and 9 differ by over 0.1 eV. In 8 of those Psi4's total energies are the higher, as they would be if it stopped in a higher state. The median difference is 0.3 meV. ", "ionisation": {"vertical_ionisation_energy": {"eV": {"ωB97M-V": 11.5, "PBE0-D3(BJ)": 11.12, "r²SCAN-D4": 10.79, "B2GP-PLYP-D3(BJ)": 11.61, "CCSD(T)": 11.55}, "agreement": "They agree on its sign, and span 0.82 eV (7% of ωB97M-V's).", "of_which_eV": {"spin–orbit": 0.0}}, "adiabatic_ionisation_energy": {"eV": {"ωB97M-V": 11.07, "PBE0-D3(BJ)": 10.96, "r²SCAN-D4": 10.81, "B2GP-PLYP-D3(BJ)": 11.19, "CCSD(T)": 11.12}, "agreement": "They agree on its sign, and span 0.38 eV (3% of ωB97M-V's).", "of_which_eV": {"zero-point": -0.05, "spin–orbit": 0.02}}, "the_ion's_relaxation_from_the_neutral's_structure_in_ωB97M-V_eV": -0.4, "the_orbital_that_is_emptied_in_ωB97M-V": {"percent_on": {"N 2p": 50, "O 2p": 28, "Cl 3p": 19}, "rms_radius_Å": 2.1, "without_that_electron_it_is_a": "doublet"}}, "attachment": {"vertical_electron_affinity": {"eV": {"ωB97M-V": 0.59, "PBE0-D3(BJ)": 0.63, "r²SCAN-D4": 0.57, "B2GP-PLYP-D3(BJ)": 0.45, "CCSD(T)": 0.47}, "agreement": "They agree on its sign, and span 0.18 eV (31% of ωB97M-V's).", "of_which_eV": {"spin–orbit": 0.05}}, "adiabatic_electron_affinity": {"eV": {"ωB97M-V": 1.19, "PBE0-D3(BJ)": 1.15, "r²SCAN-D4": 1.14, "B2GP-PLYP-D3(BJ)": 1.11, "CCSD(T)": 1.19}, "agreement": "They agree on its sign, and span 0.08 eV (7% of ωB97M-V's).", "of_which_eV": {"zero-point": 0.03, "spin–orbit": -0.02}}, "anion's_vertical_detachment_energy": {"eV": {"ωB97M-V": 2.42, "PBE0-D3(BJ)": 2.4, "r²SCAN-D4": 2.4, "B2GP-PLYP-D3(BJ)": 2.33, "CCSD(T)": 2.35}, "agreement": "They agree on its sign, and span 0.09 eV (4% of ωB97M-V's).", "of_which_eV": {"spin–orbit": 0.02}}, "the_ion's_relaxation_from_the_neutral's_structure_in_ωB97M-V_eV": -0.65, "the_extra_electron's_orbital_in_the_relaxed_anion_in_ωB97M-V": {"percent_on": {"Hf 5d": 61, "Hf 6s": 20, "Cl 3p": 7, "beyond the free atoms' filled and partly filled shells": 8}, "rms_radius_Å": 1.8, "without_that_electron_it_is_a": "singlet"}}, "breaking": {"a_threshold_is": "The least energy that an electron has to bring, for two parts at rest in their lowest forms. An ion can appear later than that, since no barrier or rate of breaking is calculated, and attachment happens only at the molecule's resonances, which aren't calculated either. A negative threshold means that the step gives out energy. To break a bond into neutrals or an ion pair, an electron usually has to excite the molecule first, which can take several eV more than the energy given. Only the breaks that are listed were calculated, and another, such as one within a ligand or the loss of H2 or HX, may need less.", "breaks": [{"parts": [{"species": "HfCl2(NCO)", "name": "dichloro(isocyanato)hafnium", "spins": {"HfCl2(NCO)": "doublet", "HfCl2(NCO)⁺": "singlet", "HfCl2(NCO)⁻": "singlet"}, "in_ωB97M-V_eV": {"adiabatic ionisation energy": 7.55, "adiabatic electron affinity": 1.37}}, {"species": "Cl", "name": "chlorine atom", "spins": {"Cl": "doublet", "Cl⁺": "triplet", "Cl⁻": "singlet"}, "in_ωB97M-V_eV": {"adiabatic ionisation energy": 12.99, "adiabatic electron affinity": 3.59}}], "thresholds": [{"bond dissociation energy at 0 K": "HfCl3(NCO) → HfCl2(NCO) + Cl", "eV": {"ωB97M-V": 5.28, "PBE0-D3(BJ)": 5.23, "r²SCAN-D4": 5.29, "B2GP-PLYP-D3(BJ)": 5.31, "CCSD(T)": 5.25}, "agreement": "They agree on its sign, and span 0.08 eV (2% of ωB97M-V's).", "of_which_eV": {"zero-point": -0.05, "spin–orbit": -0.02}}, {"dissociative ionisation": "e⁻ + HfCl3(NCO) → HfCl2(NCO)⁺ + Cl + 2 e⁻", "eV": {"ωB97M-V": 12.83, "PBE0-D3(BJ)": 12.76, "r²SCAN-D4": 12.84, "B2GP-PLYP-D3(BJ)": 12.84, "CCSD(T)": 12.82}, "agreement": "They agree on its sign, and span 0.08 eV (1% of ωB97M-V's).", "of_which_eV": {"zero-point": -0.02, "spin–orbit": -0.04}, "dissociation_energy_of_HfCl3(NCO)⁺_into_these_in_ωB97M-V_eV": 1.76}, {"dissociative ionisation": "e⁻ + HfCl3(NCO) → HfCl2(NCO) + Cl⁺ + 2 e⁻", "eV": {"ωB97M-V": 18.26, "PBE0-D3(BJ)": 18.2, "r²SCAN-D4": 18.31, "B2GP-PLYP-D3(BJ)": 18.19, "CCSD(T)": 18.15}, "agreement": "They agree on its sign, and span 0.16 eV (1% of ωB97M-V's).", "of_which_eV": {"zero-point": -0.05, "spin–orbit": 0.01}, "dissociation_energy_of_HfCl3(NCO)⁺_into_these_in_ωB97M-V_eV": 7.19}, {"dissociative attachment": "e⁻ + HfCl3(NCO) → HfCl2(NCO)⁻ + Cl", "eV": {"ωB97M-V": 3.91, "PBE0-D3(BJ)": 4.0, "r²SCAN-D4": 4.16, "B2GP-PLYP-D3(BJ)": 3.94, "CCSD(T)": 3.75}, "agreement": "They agree on its sign, and span 0.41 eV (10% of ωB97M-V's).", "of_which_eV": {"zero-point": -0.07, "spin–orbit": -0.03}, "dissociation_energy_of_HfCl3(NCO)⁻_into_these_in_ωB97M-V_eV": 5.1}, {"dissociative attachment": "e⁻ + HfCl3(NCO) → HfCl2(NCO) + Cl⁻", "eV": {"ωB97M-V": 1.69, "PBE0-D3(BJ)": 1.71, "r²SCAN-D4": 1.71, "B2GP-PLYP-D3(BJ)": 1.8, "CCSD(T)": 1.72}, "agreement": "They agree on its sign, and span 0.11 eV (7% of ωB97M-V's).", "of_which_eV": {"zero-point": -0.05, "spin–orbit": 0.02}, "dissociation_energy_of_HfCl3(NCO)⁻_into_these_in_ωB97M-V_eV": 2.88}, {"ion pair": "e⁻ + HfCl3(NCO) → HfCl2(NCO)⁺ + Cl⁻ + e⁻", "eV": {"ωB97M-V": 9.24, "PBE0-D3(BJ)": 9.24, "r²SCAN-D4": 9.27, "B2GP-PLYP-D3(BJ)": 9.33, "CCSD(T)": 9.3}, "agreement": "They agree on its sign, and span 0.09 eV (1% of ωB97M-V's).", "of_which_eV": {"zero-point": -0.02, "spin–orbit": 0.0}}]}, {"parts": [{"species": "HfCl3", "name": "hafnium trichloride", "spins": {"HfCl3": "doublet", "HfCl3⁺": "singlet", "HfCl3⁻": "singlet"}, "in_ωB97M-V_eV": {"adiabatic ionisation energy": 7.78, "adiabatic electron affinity": 1.34}}, {"species": "NCO", "name": "the neutral radical of the isocyanato ligand", "spins": {"NCO": "doublet", "NCO⁺": "triplet", "NCO⁻": "singlet"}, "in_ωB97M-V_eV": {"adiabatic ionisation energy": 11.67, "adiabatic electron affinity": 3.48}}], "thresholds": [{"bond dissociation energy at 0 K": "HfCl3(NCO) → HfCl3 + NCO", "eV": {"ωB97M-V": 5.42, "PBE0-D3(BJ)": 5.4, "r²SCAN-D4": 5.37, "B2GP-PLYP-D3(BJ)": 5.62, "CCSD(T)": 5.45}, "agreement": "They agree on its sign, and span 0.25 eV (5% of ωB97M-V's).", "of_which_eV": {"zero-point": -0.1, "spin–orbit": 0.05}}, {"dissociative ionisation": "e⁻ + HfCl3(NCO) → HfCl3⁺ + NCO + 2 e⁻", "eV": {"ωB97M-V": 13.2, "PBE0-D3(BJ)": 13.15, "r²SCAN-D4": 13.14, "B2GP-PLYP-D3(BJ)": 13.38, "CCSD(T)": 13.25}, "agreement": "They agree on its sign, and span 0.24 eV (2% of ωB97M-V's).", "of_which_eV": {"zero-point": -0.08, "spin–orbit": 0.04}, "dissociation_energy_of_HfCl3(NCO)⁺_into_these_in_ωB97M-V_eV": 2.13}, {"dissociative ionisation": "e⁻ + HfCl3(NCO) → HfCl3 + NCO⁺ + 2 e⁻", "eV": {"ωB97M-V": 17.09, "PBE0-D3(BJ)": 17.13, "r²SCAN-D4": 17.1, "B2GP-PLYP-D3(BJ)": 17.33, "CCSD(T)": 17.12}, "agreement": "They agree on its sign, and span 0.24 eV (1% of ωB97M-V's).", "of_which_eV": {"zero-point": -0.13, "spin–orbit": 0.05}, "dissociation_energy_of_HfCl3(NCO)⁺_into_these_in_ωB97M-V_eV": 6.02}, {"dissociative attachment": "e⁻ + HfCl3(NCO) → HfCl3⁻ + NCO", "eV": {"ωB97M-V": 4.09, "PBE0-D3(BJ)": 4.21, "r²SCAN-D4": 4.26, "B2GP-PLYP-D3(BJ)": 4.29, "CCSD(T)": 4.0}, "agreement": "They agree on its sign, and span 0.29 eV (7% of ωB97M-V's).", "of_which_eV": {"zero-point": -0.11, "spin–orbit": 0.04}, "dissociation_energy_of_HfCl3(NCO)⁻_into_these_in_ωB97M-V_eV": 5.28}, {"dissociative attachment": "e⁻ + HfCl3(NCO) → HfCl3 + NCO⁻", "eV": {"ωB97M-V": 1.94, "PBE0-D3(BJ)": 1.99, "r²SCAN-D4": 2.02, "B2GP-PLYP-D3(BJ)": 2.03, "CCSD(T)": 1.87}, "agreement": "They agree on its sign, and span 0.16 eV (8% of ωB97M-V's).", "of_which_eV": {"zero-point": -0.08, "spin–orbit": 0.05}, "dissociation_energy_of_HfCl3(NCO)⁻_into_these_in_ωB97M-V_eV": 3.13}, {"ion pair": "e⁻ + HfCl3(NCO) → HfCl3⁺ + NCO⁻ + e⁻", "eV": {"ωB97M-V": 9.72, "PBE0-D3(BJ)": 9.74, "r²SCAN-D4": 9.79, "B2GP-PLYP-D3(BJ)": 9.78, "CCSD(T)": 9.67}, "agreement": "They agree on its sign, and span 0.12 eV (1% of ωB97M-V's).", "of_which_eV": {"zero-point": -0.06, "spin–orbit": 0.04}}]}], "notes": ["In ωB97M-V the lowest dissociative ionisation here is e⁻ + HfCl3(NCO) → HfCl2(NCO)⁺ + Cl + 2 e⁻, at 12.83 eV. It's the lowest in the other methods too.", "In ωB97M-V the lowest dissociative attachment here is e⁻ + HfCl3(NCO) → HfCl2(NCO) + Cl⁻, at 1.69 eV. It's the lowest in the other methods too."]}, "structures": [{"species": "HfCl3(NCO)", "spin": "singlet", "in_ωB97X-D3(BJ)": {"parts": [{"part": "Hf", "count": 1, "Hirshfeld_charge_e": 0.75}, {"part": "Cl", "count": 3, "distances_Å": {"Hf–Cl": 2.321}, "Hirshfeld_charge_e": -0.17}, {"part": "NCO", "count": 1, "distances_Å": {"Hf–N": 2.005}, "Hirshfeld_charge_e": -0.23}], "angles_degrees": {"Cl–Hf–Cl": [110], "Cl–Hf–N": [109]}, "zero_point_energy_eV": 0.46, "harmonic_wavenumbers_cm⁻¹": "28 33 99 100 101 155 157 390 403 403 404 661 662 1482 2346", "atoms_Å": "Hf 0.000 0.000 0.000; Cl 0.095 -1.273 -1.939; Cl 0.376 2.235 -0.501; Cl -2.077 -0.247 1.008; O 3.103 -1.379 2.756; C 2.279 -1.013 2.024; N 1.422 -0.632 1.265"}}, {"species": "HfCl3(NCO)⁺", "spin": "doublet", "⟨S²⟩_in_ωB97M-V": 0.77, "starts_relaxed": {"by the learned potential": 24, "by DFT": 9}, "in_ωB97X-D3(BJ)": {"parts": [{"part": "Hf", "count": 1, "Hirshfeld_charge_e": 0.83, "Hirshfeld_spin": 0.01}, {"part": "Cl", "count": 2, "distances_Å": {"Hf–Cl": 2.277}, "Hirshfeld_charge_e": -0.07, "Hirshfeld_spin": 0.01}, {"part": "Cl", "count": 1, "distances_Å": {"Hf–Cl": 2.282}, "Hirshfeld_charge_e": -0.06, "Hirshfeld_spin": 0.05}, {"part": "NCO", "count": 1, "distances_Å": {"Hf–N": 2.216}, "Hirshfeld_charge_e": 0.38, "Hirshfeld_spin": 0.93}], "angles_degrees": {"Cl–Hf–Cl": [114, 115], "Cl–Hf–N": [95, 108]}, "zero_point_energy_eV": 0.414, "harmonic_wavenumbers_cm⁻¹": "19 30 69 94 100 114 157 267 421 437 441 568 596 1381 1981", "atoms_Å": "Hf 0.000 0.000 0.000; Cl 0.222 -1.218 -1.911; Cl 0.735 2.155 -0.149; Cl -2.012 -0.258 1.036; O 3.372 -1.206 2.871; C 2.507 -0.941 2.159; N 1.585 -0.660 1.401"}}, {"species": "HfCl3(NCO)⁻", "spin": "doublet", "⟨S²⟩_in_ωB97M-V": 0.75, "starts_relaxed": {"by the learned potential": 24, "by DFT": 8}, "in_ωB97X-D3(BJ)": {"parts": [{"part": "Hf", "count": 1, "Hirshfeld_charge_e": 0.44, "Hirshfeld_spin": 0.84}, {"part": "Cl", "count": 3, "distances_Å": {"Hf–Cl": 2.416}, "Hirshfeld_charge_e": -0.33, "Hirshfeld_spin": 0.04}, {"part": "NCO", "count": 1, "distances_Å": {"Hf–N": 2.109}, "Hirshfeld_charge_e": -0.46, "Hirshfeld_spin": 0.05}], "angles_degrees": {"Cl–Hf–Cl": [97, 98, 142], "Cl–Hf–N": [95, 141]}, "zero_point_energy_eV": 0.432, "harmonic_wavenumbers_cm⁻¹": "27 36 65 90 107 116 167 309 323 325 330 657 665 1429 2321", "atoms_Å": "Hf 0.000 0.000 0.000; Cl 0.013 -1.766 -1.649; Cl 0.289 2.387 0.239; Cl -2.354 -0.089 0.539; O 4.059 -1.022 1.608; C 2.979 -0.755 1.199; N 1.892 -0.488 0.794"}}], "run_times": ["ωB97X-D3(BJ) relaxations of a neutral species, with its vibrations, and its single points in four functionals and with spin–orbit coupling, and its ions at that structure, its Hartree–Fock orbitals and its dipole in small fields, in PySCF, 2 runs (6 to 7 atoms): 764 to 867 s each on 8 vCPUs (AMD EPYC).", "CCSD(T) in a quadruple-zeta basis, in PySCF, 6 runs (7 atoms): 360 to 3,836 s each on 32 vCPUs (AMD EPYC, Intel Xeon).", "search over the ions' shapes, conformers and spins, with the learned potential OrbMol-v2, 4 runs (3 to 7 atoms): 12 to 34 s each on 4 vCPUs (AMD EPYC).", "ωB97X-D3(BJ) relaxations of a cation, with its vibrations, and its single points in four functionals and with spin–orbit coupling, in PySCF, 2 runs (6 to 7 atoms): 477 to 1,212 s each on 8 vCPUs (AMD EPYC).", "ωB97X-D3(BJ) relaxations of an anion, with its vibrations, and its single points in four functionals and with spin–orbit coupling, in PySCF, 2 runs (6 to 7 atoms): 1,046 to 1,439 s each on 8 vCPUs (AMD EPYC, Intel Xeon).", "search over shapes, conformers and spins, with the learned potential OrbMol-v2 (6 atoms): 11 s on 4 vCPUs (Intel Xeon).", "CCSD(T) in a quadruple-zeta basis, in PySCF, 12 runs (4 to 6 atoms): 78 to 1,699 s each on 16 vCPUs (AMD EPYC, Intel Xeon).", "ωB97X-D3(BJ) relaxations of a neutral species, with its vibrations, and its single points in four functionals and with spin–orbit coupling, and its ions at that structure, its Hartree–Fock orbitals and its dipole in small fields, in PySCF, 3 runs (1 to 4 atoms): 20 to 545 s each on 4 vCPUs (AMD EPYC).", "CCSD(T) in a quadruple-zeta basis, in PySCF, 6 runs (1 to 3 atoms): 6 to 46 s each on 4 vCPUs (AMD EPYC).", "ωB97X-D3(BJ) relaxations of a cation, with its vibrations, and its single points in four functionals and with spin–orbit coupling, in PySCF, 3 runs (1 to 4 atoms): 14 to 374 s each on 4 vCPUs (AMD EPYC).", "ωB97X-D3(BJ) relaxations of an anion, with its vibrations, and its single points in four functionals and with spin–orbit coupling, in PySCF, 3 runs (1 to 4 atoms): 13 to 726 s each on 4 vCPUs (AMD EPYC)."]}